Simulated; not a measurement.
{"formula": "Mg3Ga2S6", "space_group": "R3", "property": "infrared spectrum", "method": {"name": "r²SCAN, from the harmonic vibrations at Γ and the Born charges", "program": "dft", "known_error": "In our tests of r²SCAN on 200 measured infrared and Raman lines of 41 crystals, half of the frequencies were within 1.6% and nine in ten within 7%, soft ones worst, but no intensity was compared with a measurement."}, "notes": ["By symmetry, the optical modes are 10A + 10E, seen in both Raman and infrared spectra.", "Only a few kinds of bond are examined in naming a mode's motion, so it may also stretch others.", "The lines are at their harmonic, transverse frequencies. Stability away from Γ wasn't calculated. Intensities are areas, averaged over directions and for a mole of the formula as it's written. A relative one has the largest as 100. Brackets give the direction of the field that is absorbed. Only the main shares of the kinetic energy are given.", "The remaining notes are on the crystal's structure and ground state.", "The gap in r²SCAN is typically 20 to 30% too narrow, by our tests."], "caution": "Some of these results are doubtful; see the notes after them.", "values": {"infrared_active_lines": 20, "strongest_line_cm-1": 329, "its_intensity_km_per_mol": 1002, "total_intensity_km_per_mol": 4005, "highest_polar_longitudinal_frequency_cm-1": 441, "lines": [{"frequency_cm-1": 75, "symmetry": "E (⊥ c)", "relative_intensity": 0, "raman_active": true, "kinetic_energy": "S 48%, Mg 29%, Ga 23%"}, {"frequency_cm-1": 94, "symmetry": "A (∥ c)", "relative_intensity": 3, "raman_active": true, "kinetic_energy": "S 62%, Ga 29%"}, {"frequency_cm-1": 104, "symmetry": "E (⊥ c)", "relative_intensity": 3, "raman_active": true, "kinetic_energy": "S 54%, Mg 35%"}, {"frequency_cm-1": 109, "symmetry": "A (∥ c)", "relative_intensity": 0, "raman_active": true, "kinetic_energy": "Ga 49%, S 43%"}, {"frequency_cm-1": 138, "symmetry": "E (⊥ c)", "relative_intensity": 9, "raman_active": true, "kinetic_energy": "Ga 56%, S 41%"}, {"frequency_cm-1": 163, "symmetry": "A (∥ c)", "relative_intensity": 0, "raman_active": true, "kinetic_energy": "S 87%"}, {"frequency_cm-1": 173, "symmetry": "E (⊥ c)", "relative_intensity": 3, "raman_active": true, "kinetic_energy": "Mg 49%, S 48%"}, {"frequency_cm-1": 257, "symmetry": "E (⊥ c)", "relative_intensity": 4, "raman_active": true, "kinetic_energy": "S 52%, Ga 32%, Mg 16%"}, {"frequency_cm-1": 276, "symmetry": "A (∥ c)", "relative_intensity": 6, "raman_active": true, "kinetic_energy": "Mg 49%, S 26%, Ga 25%"}, {"frequency_cm-1": 289, "symmetry": "A (∥ c)", "relative_intensity": 0, "raman_active": true, "kinetic_energy": "Mg 81%", "motion": "stretches Mg–S"}, {"frequency_cm-1": 304, "symmetry": "E (⊥ c)", "relative_intensity": 12, "raman_active": true, "kinetic_energy": "S 64%, Mg 20%, Ga 16%", "motion": "stretches Mg–S"}, {"frequency_cm-1": 315, "symmetry": "A (∥ c)", "relative_intensity": 93, "raman_active": true, "kinetic_energy": "S 61%, Mg 24%, Ga 16%", "motion": "stretches Mg–S and Ga–S"}, {"frequency_cm-1": 323, "symmetry": "A (∥ c)", "relative_intensity": 12, "raman_active": true, "kinetic_energy": "S 72%, Mg 18%", "motion": "stretches Ga–S and Mg–S"}, {"frequency_cm-1": 329, "symmetry": "E (⊥ c)", "relative_intensity": 100, "raman_active": true, "kinetic_energy": "S 65%, Mg 23%", "motion": "stretches Mg–S and Ga–S"}, {"frequency_cm-1": 335, "symmetry": "E (⊥ c)", "relative_intensity": 60, "raman_active": true, "kinetic_energy": "S 54%, Mg 44%", "motion": "stretches Mg–S"}, {"frequency_cm-1": 338, "symmetry": "A (∥ c)", "relative_intensity": 10, "raman_active": true, "kinetic_energy": "S 77%, Ga 16%", "motion": "stretches Ga–S"}, {"frequency_cm-1": 347, "symmetry": "E (⊥ c)", "relative_intensity": 14, "raman_active": true, "kinetic_energy": "S 81%", "motion": "stretches Ga–S"}, {"frequency_cm-1": 362, "symmetry": "A (∥ c)", "relative_intensity": 1, "raman_active": true, "kinetic_energy": "S 93%", "motion": "stretches Ga–S"}, {"frequency_cm-1": 389, "symmetry": "A (∥ c)", "relative_intensity": 10, "raman_active": true, "kinetic_energy": "Mg 75%, S 25%", "motion": "stretches Mg–S"}, {"frequency_cm-1": 409, "symmetry": "E (⊥ c)", "relative_intensity": 58, "raman_active": true, "kinetic_energy": "Mg 54%, S 45%", "motion": "stretches Mg–S"}]}, "structure": {"cell": {"a": 6.847, "c": 18.776}, "sites": [["Mg", "9b", 0.0048, 0.3163, 0], ["Ga", "3a", 0, 0, 0.1697], ["Ga", "3a", 0, 0, 0.5062], ["S", "3a", 0, 0, 0.2916], ["S", "3a", 0, 0, 0.6289], ["S", "3a", 0, 0, 0.9505], ["S", "9b", 0.0366, 0.3352, 0.1314]], "relaxed_in": "r²SCAN", "starting_structure": "a calculated one, made by putting other elements into a structure from the Materials Project or the Crystallography Open Database and relaxing it with the learned potential PET-OMat"}, "ground_state": {"method": "r²SCAN", "program": "dft", "energy_above_hull_meV_per_atom": 54, "magnetic_order": "none"}, "notes_on_the_results": {"notes": ["The second strongest line, at 315 cm⁻¹, is 93% as strong as the strongest, so a small error could make them change places.", "The Born charges, as means over directions and each element's atoms, are 1.93 for Mg, 2.66 for Ga and −1.85 for S. A line's dipole needn't follow from the mean Born charges, since their principal values run from −2.67 to −1.02 for S."]}, "run_times": {"this_property": ["r²SCAN DFPT Γ-point phonons, permittivity and Born charges with their ground state (11 atoms, 4×4×4 k-mesh, further k-points of its own for the field's response): 37 s on 16 vCPUs (Intel Xeon)."]}}